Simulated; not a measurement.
{"formula": "Ge3SeS2", "space_group": "P2_1/m", "property": "point defect", "of": {"defect": "As on Ge's site", "site": ["Ge", "2e", 0.3393, 0.25, 0.8312]}, "method": {"name": "r²SCAN+rVV10 supercell at one k-point, searched from several starting structures in PBEsol, corrected for its size, and set against HSE06's band edges", "program": "VASP 6.6.1, with our DFT code for the band edges and the permittivity, and pydefect 0.10.1 for the correction"}, "notes": ["Charges from +1 to −1 were calculated, in a supercell of 72 atoms whose images lie 11.6 Å apart. There, at one mean-value k-point, away from Γ, VASP relaxed 14 defect structures with PBEsol, and then, with r²SCAN+rVV10, the best at each charge that the defect held. A relaxation stops, often at its first step in the second functional, once it is predicted to gain under 4 meV more in the first or 8 meV in the second, and that gain is counted. One that runs out of steps may have up to 50 meV left. The size correction (after Kumagai and Oba) uses a static permittivity of 18 to 32 by axis. Of three sites it is on the one that is lowest at a charge of +1, by 0.03 and 0.04 eV in PBEsol. Its other charges were started only there, and on another site its levels may differ.", "Only the nearest neighbours are listed, so longer bonds may be left out."], "caution": "Some of these results are doubtful; see the notes after them.", "structure": {"cell": {"a": 5.785, "b": 3.664, "c": 12.435, "beta": 98.87}, "sites": [["Ge", "2e", 0.1215, 0.25, 0.1519], ["Ge", "2e", 0.255, 0.25, 0.4931], ["Ge", "2e", 0.3393, 0.25, 0.8312], ["Se", "2e", 0.5227, 0.25, 0.2841], ["S", "2e", 0.7333, 0.25, 0.9491], ["S", "2e", 0.9478, 0.25, 0.6117]], "relaxed_in": "r²SCAN+rVV10", "starting_structure": "a calculated one from the Alexandria database"}, "values": {"host_band_gap_eV": 0.9, "stable_charges": [1, -1], "further_charges_may_be_stable": true, "transition_levels": [{"charges": "+1/-1", "above_valence_band_eV": 0.62, "below_conduction_band_eV": 0.28}], "formation_energy_with_fermi_level_at_valence_band_top_eV": {"+1": 0.46, "0": 1.1, "-1": 1.69}, "formation_energy_with_fermi_level_in_mid_gap_eV": 0.91, "growth_for_these_energies": {"favours_the_defect": "most", "chemical_potentials_from_elements_at_0_K_eV": {"As": -0.16, "Ge": 0.0}, "in_equilibrium_with": ["the phases into which the crystal would decompose, in its place", "elemental Ge", "solid GeS₂ from the Materials Project", "solid GeAsS (structure by analogy)"]}, "capture_of_a_carrier": {"charge_before": -1, "captures": "hole", "zero_phonon_line_eV": 0.59, "relaxation_energy_eV": 0.3, "mean_phonon_energy_meV": 20, "huang_rhys_factor": 15.1, "classical_barrier_to_nonradiative_capture_eV": 0.07, "emission_peak_if_radiative_eV": null, "emission_width_at_300_K_eV": null}}, "ground_state": {"method": "r²SCAN+rVV10", "program": "our DFT code", "energy_above_hull_meV_per_atom": 64, "magnetic_order": "none"}, "notes_on_the_results": {"notes": ["Aligned by the mean electrostatic potential, HSE06's valence-band top lies 0.14 eV below r²SCAN+rVV10's, and its conduction-band bottom 0.19 eV above r²SCAN+rVV10's, whose gap is 0.57 eV with the supercell's settings. Unless it is said below, a deep level stays put while those edges move, so its depth changes by that edge's shift.", "The level (+1/−1) takes more than one electron at once, but there the charge 0 lies 0.03 eV higher, so near that a negative U isn't shown.", "At a charge of +1, it has 1 S at 2.36 Å and 2 Se at 2.40 Å, where Ge had 1 S at 2.51 Å and 2 Se at 2.53 Å, and lies 0.3 Å off the site. At a charge of −1, it has 2 Se at 2.45 Å and 2 Ge at 2.89 to 2.95 Å, where Ge had 1 S at 2.51 Å and 2 Se at 2.53 Å (of which 1 S is now 3.13 Å away), and lies 0.4 Å off the site.", "These energies put the crystal 64 meV per atom above its competing phases of other formulas, so it is taken as level with them, which narrows the chemical potentials' range or fixes them.", "At a charge of −1 the defect can capture a hole from the valence-band top, which frees 0.59 eV. The atoms then move, by 4.1 amu^½ Å in mass-weighted distance, and give 0.30 eV to phonons, so the emission peaks at 0.29 eV. Of that relaxation, 0.06 eV is the correction for the cell's size, mostly for the ions' polarisation beyond it. The motion and its forces are only those within the cell. By the forces that set off that motion, the phonons' mean energy is 20 meV, and so the Huang–Rhys factor is 15. That makes the band 0.18 eV wide at half its height in the cold, and 0.30 eV at 300 K. The two states' parabolas cross 0.07 eV up, which is the classical barrier to capture without light. Any error in HSE06's gap passes into these energies. This capture is at the level (0/−1), 0.59 eV above the valence-band top and 0.31 eV below the conduction-band bottom. That isn't among the levels above, since the state at a charge of 0 misses being stable by 0.03 eV where it comes nearest. In that state, with one unpaired electron and 52% of the atoms' spin on one As, it has 2 Se at 2.42 Å, where Ge had 1 S at 2.51 Å and 2 Se at 2.53 Å (of which 1 S is now 3.03 Å away). Stiff modes rule the phonons' mean energy, so the Huang–Rhys factor is a lower bound. By these energies so much of what the capture frees goes to phonons that it would hardly give light, so its peak and width are only for information. In our tests in GaN, this method's emission peaks were 0.15 to 0.9 eV too low.", "Not every starting structure settled in the search for a distortion that traps an electron at a charge of +1, so a lower state at a charge of 0 may have been missed.", "No growth is in equilibrium with so unstable a crystal. Its own atoms' chemical potentials are on average 0.06 eV higher than those that are used, and one element's may be many times that, which would shift the formation energies, but not the levels.", "The remaining notes are on the crystal's structure and ground state.", "At its size, the gap in r²SCAN+rVV10 is typically 20 to 40% too narrow, by our tests, and can be under half the real one."], "on_the_method": {"known_error": "Twenty donors' levels were 0.15 eV from measured ones on average, but the seven deeper than 0.1 eV were 0.4 off and the worst 1.4; formation energies were 0.5 eV off for Schottky and Frenkel pairs, nearly all in halides, and a like calculation of neutral oxygen vacancies was 0.8 eV off."}}, "run_times": {"this_property": ["Our DFT code, r²SCAN single point, 2 runs (12 atoms): 9 s (40 k-points) and 20 s (144 k-points) on 4 vCPUs (AMD EPYC).", "Our DFT code, r²SCAN single point with band energies (12 atoms, 100 k-points, bands at 148 k-points): 15 s on 16 vCPUs (AMD EPYC).", "Our DFT code, r²SCAN single point with band energies, 2 runs (12 atoms, 100 k-points): 17 s (bands at 22 k-points) and 17 s (bands at 30 k-points) on 4 vCPUs (AMD EPYC).", "Our DFT code, HSE06 single point with band energies (12 atoms, 70 k-points, bands at 6 k-points): 3.4 min on 16 vCPUs (AMD EPYC).", "Our DFT code, r²SCAN single point with band energies (12 atoms, 70 k-points, bands at 4 k-points): 19 s on 4 vCPUs (AMD EPYC).", "Our DFT code, r²SCAN DFPT Γ-point phonons, permittivity and Born charges with their ground state (12 atoms, 100 k-points, further k-points of its own for the field's response): 1.7 min on 16 vCPUs (AMD EPYC).", "pydefect, finite-size charge corrections, 13 runs: 2 to 3 s each on 4 vCPUs, summing to 35 s.", "Its runs, timed or not, include those on the perfect crystal, and any on an element, but not those behind its hull of competing phases."]}}